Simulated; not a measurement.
{"formula": "Sr2Mn2SnO8", "space_group": "C2/m", "property": "magnetic ground state among collinear orders", "method": {"name": "r²SCAN+U (U = 1.7 eV on Mn)", "program": "dft", "known_error": "On oxides and halides with a U in our tests, it told rightly whether a magnet has a net moment or is an antiferromagnet in 158 of 184, missed measured ordered moments by 0.3 μB on average, and gave an order to 10 of 11 that really have none. Its competing phases and elements may have used one too. Put on one zero, their energies agreed within 0.13 meV per atom in nine of ten, but about one magnetic run in fifty ended in another state."}, "notes": ["The moments are spins alone, and a site's is that within a sphere whose radius is about 0.4 of its atom's shortest bond.", "A label such as O1 counts that element's sites, in the structure's order.", "The values with spin–orbit coupling rest on a further run, with no atom moved and the spins started along c. All the others leave it out.", "In our tests on oxides, the gap in r²SCAN with a U missed measured ones by 0.5 eV on average, and was about as often too wide as too narrow."], "caution": "Some of these results are doubtful; see the notes after them.", "values": {"magnetic_order": "antiferromagnetic", "kind_of_order_is_decided_in_this_method": true, "net_moment_μB_per_formula_unit": 0.0, "site_moments_μB": {"Mn": [2.63, -2.63], "O1": [0.04, -0.04]}, "with_spin_orbit": {"sizes_of_spin_moments_μB": {"Mn": 2.63}}, "without_it_on_the_same_k_points": {"sizes_of_spin_moments_μB": {"Mn": 2.63}}, "list_of_orders": [{"order": "the ground state's order (spins opposed in none of the Mn–Mn pairs at 2.84 Å, none at 3.09 Å, all at 5.32 Å and none at 5.86 Å)", "energy_meV_per_magnetic_atom": -0.9}, {"order": "spins opposed in none of the Mn–Mn pairs at 2.84 Å, none at 3.09 Å, all at 5.32 Å and all at 5.86 Å", "energy_meV_per_magnetic_atom": -0.6}, {"order": "parallel spins", "energy_meV_per_magnetic_atom": 0}, {"order": "spins opposed in none of the Mn–Mn pairs at 2.84 Å, none at 3.09 Å, none at 5.32 Å and all at 5.86 Å", "energy_meV_per_magnetic_atom": 0.2}, {"order": "spins opposed in all of the Mn–Mn pairs at 2.84 Å, none at 3.09 Å, all at 5.32 Å and half at 5.86 Å", "energy_meV_per_magnetic_atom": 2.1}]}, "structure": {"cell": {"a": 11.716, "b": 5.927, "c": 5.321, "beta": 109.77}, "sites": [["Sr", "4i", 0.2775, 0, 0.3213], ["Mn", "4g", 0, 0.2605, 0], ["Sn", "2c", 0, 0, 0.5], ["O", "4i", 0.0936, 0, 0.9122], ["O", "4i", 0.405, 0, 0.0445], ["O", "8j", 0.0973, 0.2323, 0.368]], "relaxed_in": "r²SCAN+U (U = 1.7 eV on Mn)", "starting_structure": "a calculated one from the Open Quantum Materials Database"}, "ground_state": {"method": "r²SCAN+U", "program": "dft", "energy_above_hull_meV_per_atom": 53}, "notes_on_the_results": {"notes": ["By their coarse meshes of k-points, the list's energies can be several meV off.", "Spins are parallel out to 3.09 Å, and opposed in all of the Mn–Mn pairs at 5.32 Å and in none at 5.86 Å. The spins form alternating (001) layers, 5.0 Å apart.", "This is the lowest state found from 13 collinear starts. The list's distances and energies, per Mn, are from rougher runs with fewer k-points, on the structure relaxed from parallel spins. With the full k-points, and relaxed only where that promised a gain, this state lies 0.9 meV per Mn below parallel spins. Relaxing this order promised next to no gain, so its structure is the one to which the parallel start relaxed. The list leaves out further states, from +2.5 up."]}}